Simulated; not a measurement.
{"material": "HfO2 with Sc on 6.25% of the cation sites, compensating vacancies on 1.56% of the O sites and uncompensated vacancies on 1.56% of the O sites, stress-free", "series": ["HfO2 with 2 Sc on cation sites, 1 anion vacancy and n uncompensated anion vacancies, in a cell of 32 formula units, stress-free: the number n changes", "Fluorite oxides with 2 Sc on cation sites, 1 anion vacancy and 1 uncompensated anion vacancy, in a cell of 32 formula units, stress-free: the host changes", "HfO2 with 2 X on cation sites, 1 anion vacancy and 1 uncompensated anion vacancy, in a cell of 32 formula units, stress-free: the element X changes"], "method": "Plane-wave PAW DFT in our DFT code, with static nuclei, in a neutral periodic cell of 32 formula units, Hf30Sc2O62. Structures were searched with the learned potential PET-MAD, which also proposed the steps, and relaxed on r²SCAN+rVV10's forces at the k-point (¼, ¼, ¼). Values in r²SCAN, PBEsol and LDA are each relaxed again in that functional, on its own lattice, and HSE06's are single points on the r²SCAN+rVV10 structures. Energies, gaps and charges are taken on four k-points that include Γ, after a search for lower electronic states, which also tries spin in the main method, and in the others if the gap is narrow. A gap is between the last filled and the first empty level there, a defect's included. The smooth cutoff is centred at 570 eV, or 510 eV in HSE06. The cell's edges are free and its angles held, but for the monoclinic phase's own. The polar phase's long axis is a, its polar and spacer layers alternate along b, and its polar axis is c. Space groups are those of the pure oxides. Each phase was tested for a plateau by relaxing its atoms further, towards 0.001 eV/Å, and then its cell if they moved, and any fall of over 0.5 meV per formula unit was kept. The cations are in one fixed quasi-random arrangement. Coordinations are Hoppe's effective ones, with their weighted bond lengths. PET-MAD tried each compensating vacancy or guest anion on each site in turn, separately in each stress-free phase. Uncompensated vacancies were put in one at a time, and r²SCAN+rVV10 tried each on every distinct site of each stress-free phase. The search for the tetragonal phase leans against forms in which Hf and Zr lose their eighth bond, and of two searches for a sevenfold phase, one that keeps it whole is preferred to one that half collapses. Two cells' levels are lined up by the mean electrostatic potential at their O atoms. There is no vibrational, surface or interface energy.", "known_errors": ["The checks against measurements give mean differences, for r²SCAN+rVV10 unless another method is named. Our marks were set beforehand. A value's is in brackets, and changes between compositions or stresses have to be within 50% of their size, with 80% going the right way.", "The polar phase's lattice constants, against measured ones of HfO2 with Ce, Y or Zr and of ZrO2: 0.6% off on 16 values (mark 1%). This met our marks.", "The HSE06 gap, against a film of Hf0.5Zr0.5O2: 6% too high on 1 value (mark 10%). This met our marks.", "The tetragonal phase's energy over the monoclinic's at 0 K, against the heats of that change in hot HfO2 and ZrO2: 28% too high on 2 values (mark 30%); the change is 98% off. This missed our marks.", "Whether the dopants with which one lab found a high remanent polarisation (Y, La, Sr, Ba, Nd, Sm and Er) favour polar over monoclinic HfO2, at 6.25%, more than those with a low one (Al, Ga, In, Mg, Co and Ni): 42 of 42 pairs go the right way. This met our marks. The order within either group wasn't tested.", "Which way HfO2's phases move with more Y, Sr, Ba, Mg or Ce, against experiment: 5 of 6 go the right way. This met our marks. The wrong one is Mg's.", "Other dopants weren't checked, nor the effects of vacancies or strain.", "VASP's r²SCAN+rVV10 differs by 6% on 23 energies (of 36 meV per formula unit on average).", "In undoped crystals, on 33 energies (of 47 meV per formula unit on average), the differences from the RPA are 6% for r²SCAN+rVV10, 33% for r²SCAN, 13% for PBEsol, 35% for LDA and 50% for HSE06.", "A doped cell's stress-free phases are searched twice, the second time harder. So a lower form may remain.", "Another quasi-random arrangement of the dopants changed 84 energies between phases by 24% on average, and 28 meV per formula unit at most."], "doubts": ["Some of these results are doubtful; see the notes after them."], "energy_over_the_polar_phase_meV_per_formula_unit": {"monoclinic (P2₁/c)": {"r²SCAN+rVV10": -38.8, "r²SCAN": -55.4, "PBEsol": -54.3, "LDA": -43.3, "HSE06": -63.6, "methods_agree_on_the_sign": "yes"}, "antipolar orthorhombic (Pbca)": {"r²SCAN+rVV10": -14.0, "r²SCAN": -10.5, "PBEsol": -11.9, "LDA": -14.0, "HSE06": -7.6, "methods_agree_on_the_sign": "yes"}, "tetragonal (P4₂/nmc)": {"r²SCAN+rVV10": 46.4, "r²SCAN": 46.2, "PBEsol": 41.9, "LDA": 38.0, "HSE06": 43.4, "methods_agree_on_the_sign": "yes"}, "non-polar orthorhombic (Pbcn)": {"r²SCAN+rVV10": 90.6, "r²SCAN": 48.4, "PBEsol": 86.5, "HSE06": 25.7, "methods_agree_on_the_sign": "yes among these, but there is no value in LDA"}}, "lowest_of_these": {"r²SCAN+rVV10": "monoclinic", "r²SCAN": "monoclinic", "PBEsol": "monoclinic", "LDA": "monoclinic", "HSE06": "monoclinic"}, "changes": {"from": "HfO2 with Sc on 6.25% of the cation sites and compensating vacancies on 1.56% of the O sites, stress-free", "the monoclinic (P2₁/c) phase's energy over the polar phase's, in meV per formula unit": {"r²SCAN+rVV10": 6.7, "r²SCAN": 6.7, "PBEsol": 6.3, "LDA": 6.4, "HSE06": 6.8, "methods_agree_on_the_sign": "yes"}, "the antipolar orthorhombic (Pbca) phase's energy over the polar phase's, in meV per formula unit": {"r²SCAN+rVV10": 1.7, "r²SCAN": 1.9, "PBEsol": 1.1, "LDA": 0.8, "HSE06": 2.2, "methods_agree_on_the_sign": "too close to tell"}, "the tetragonal (P4₂/nmc) phase's energy over the polar phase's, in meV per formula unit": {"r²SCAN+rVV10": -10.4, "r²SCAN": -6.0, "PBEsol": -11.6, "LDA": -5.5, "HSE06": -12.0, "methods_agree_on_the_sign": "yes", "note": "The other case's record lists a doubt on this."}, "the non-polar orthorhombic (Pbcn) phase's energy over the polar phase's, in meV per formula unit": {"r²SCAN+rVV10": 7.2, "r²SCAN": 8.0, "PBEsol": 8.2, "HSE06": 8.1, "methods_agree_on_the_sign": "yes among these, but there is no value in LDA", "note": "The other case's record lists a doubt on this."}, "the polar phase's gap, in eV": {"r²SCAN+rVV10": -2.16, "r²SCAN": -2.2, "PBEsol": -2.03, "LDA": -2.05, "HSE06": -2.66, "methods_agree_on_the_sign": "yes"}, "the polar phase's last filled and first empty levels, in eV": {"HSE06": [2.64, -0.02]}}, "phases": {"polar orthorhombic (Pca2₁)": {"search": "The last vacancy had 63 distinct sites, and r²SCAN+rVV10 refined 6.", "r²SCAN+rVV10": {"a_b_c_A": [5.22, 5.013, 5.048], "volume_per_cation_site_A3": 33.03, "by_element": {"Sc": {"coordination": 6.2, "bond_A": 2.134, "bader_charge_e": 2.11}, "Hf": {"coordination": 6.6, "bond_A": 2.127, "bader_charge_e": 2.69}, "O": {"coordination": 3.4, "bond_A": 2.126, "bader_charge_e": -1.37}}, "mean_anion_shifts_from_fluorite_A": {"tetragonal_along_a": 0.345, "polar_along_c": 0.276, "antipolar_along_c": 0.28}, "rms_shift_from_the_pure_phase_A": 0.08}, "r²SCAN": {"a_b_c_A": [5.235, 5.026, 5.063]}, "PBEsol": {"a_b_c_A": [5.217, 5.013, 5.046]}, "LDA": {"a_b_c_A": [5.171, 4.972, 5.001]}, "gap_eV": {"r²SCAN+rVV10": 1.74, "r²SCAN": 1.79, "PBEsol": 1.49, "LDA": 1.41, "HSE06": 2.4}, "lowest_sites_found": [{"what": "anion vacancy", "bonded_sites": ["Hf", "Hf", "Sc"], "nearest_dopant_A": 2.0, "nearest_vacancy_A": 4.2}, {"what": "anion vacancy", "bonded_sites": ["Hf", "Hf", "Hf", "Hf"], "nearest_dopant_A": 5.6, "nearest_vacancy_A": 4.2}]}, "monoclinic (P2₁/c)": {"search": "The last vacancy had 63 distinct sites, and r²SCAN+rVV10 refined 6.", "r²SCAN+rVV10": {"a_b_c_A": [5.257, 5.095, 5.171], "angles_deg": [90.0, 90.0, 99.2], "volume_per_cation_site_A3": 34.18, "by_element": {"Sc": {"coordination": 6.1, "bond_A": 2.123, "bader_charge_e": 2.11}, "Hf": {"coordination": 6.5, "bond_A": 2.121, "bader_charge_e": 2.68}, "O": {"coordination": 3.4, "bond_A": 2.123, "bader_charge_e": -1.36}}}, "r²SCAN": {"a_b_c_A": [5.289, 5.117, 5.171], "angles_deg": [90.0, 90.0, 99.4]}, "PBEsol": {"a_b_c_A": [5.265, 5.099, 5.166], "angles_deg": [90.0, 90.0, 99.6]}, "LDA": {"a_b_c_A": [5.209, 5.051, 5.13], "angles_deg": [90.0, 90.0, 99.5]}, "gap_eV": {"r²SCAN+rVV10": 1.96, "r²SCAN": 2.01, "PBEsol": 1.7, "LDA": 1.62, "HSE06": 2.58}, "last_filled_and_first_empty_levels'_shifts_from_the_polar_phase_eV": {"HSE06": [-0.2, -0.02]}, "lowest_sites_found": [{"what": "anion vacancy", "bonded_sites": ["Hf", "Hf", "Sc"], "nearest_dopant_A": 2.1, "nearest_vacancy_A": 4.2}, {"what": "anion vacancy", "bonded_sites": ["Hf", "Hf", "Hf", "Hf"], "nearest_dopant_A": 5.9, "nearest_vacancy_A": 4.2}]}, "antipolar orthorhombic (Pbca)": {"search": "The last vacancy had 63 distinct sites, and r²SCAN+rVV10 refined 6.", "r²SCAN+rVV10": {"a_b_c_A": [5.212, 4.992, 5.047], "volume_per_cation_site_A3": 32.83, "by_element": {"Sc": {"coordination": 5.9, "bond_A": 2.127, "bader_charge_e": 2.08}, "Hf": {"coordination": 6.7, "bond_A": 2.129, "bader_charge_e": 2.69}, "O": {"coordination": 3.4, "bond_A": 2.128, "bader_charge_e": -1.37}}}, "r²SCAN": {"a_b_c_A": [5.222, 5.007, 5.063]}, "PBEsol": {"a_b_c_A": [5.21, 4.991, 5.045]}, "LDA": {"a_b_c_A": [5.169, 4.948, 4.999]}, "gap_eV": {"r²SCAN+rVV10": 1.51, "r²SCAN": 1.59, "PBEsol": 1.27, "LDA": 1.18, "HSE06": 2.11}, "last_filled_and_first_empty_levels'_shifts_from_the_polar_phase_eV": {"HSE06": [0.23, -0.06]}, "lowest_sites_found": [{"what": "anion vacancy", "bonded_sites": ["Hf", "Hf", "Hf", "Sc"], "nearest_dopant_A": 2.2, "nearest_vacancy_A": 4.2}, {"what": "anion vacancy", "bonded_sites": ["Hf", "Hf", "Sc"], "nearest_dopant_A": 2.0, "nearest_vacancy_A": 4.2}]}, "tetragonal (P4₂/nmc)": {"search": "The last vacancy had 63 distinct sites, and r²SCAN+rVV10 refined 6.", "r²SCAN+rVV10": {"a_b_c_A": [5.149, 5.078, 5.048], "volume_per_cation_site_A3": 33.0, "by_element": {"Sc": {"coordination": 5.7, "bond_A": 2.171, "bader_charge_e": 1.98}, "Hf": {"coordination": 6.5, "bond_A": 2.129, "bader_charge_e": 2.7}, "O": {"coordination": 3.4, "bond_A": 2.132, "bader_charge_e": -1.37}}, "rms_shift_from_the_pure_phase_A": 0.28, "share_of_Hf_and_Zr_with_eight_bonds_of_those_that_vacancies_allow": 0.4}, "r²SCAN": {"a_b_c_A": [5.171, 5.094, 5.061]}, "PBEsol": {"a_b_c_A": [5.141, 5.082, 5.047]}, "LDA": {"a_b_c_A": [5.084, 5.033, 5.003]}, "gap_eV": {"r²SCAN+rVV10": 1.53, "r²SCAN": 1.56, "PBEsol": 1.2, "LDA": 1.11, "HSE06": 2.23}, "last_filled_and_first_empty_levels'_shifts_from_the_polar_phase_eV": {"HSE06": [0.78, 0.61]}, "lowest_sites_found": [{"what": "anion vacancy", "bonded_sites": ["Hf", "Hf", "Hf", "Sc"], "nearest_dopant_A": 2.1, "nearest_vacancy_A": 3.6}, {"what": "anion vacancy", "bonded_sites": ["Hf", "Hf", "Hf", "Sc"], "nearest_dopant_A": 2.1, "nearest_vacancy_A": 3.6}]}, "non-polar orthorhombic (Pbcn)": {"search": "The last vacancy had 63 distinct sites, and r²SCAN+rVV10 refined 6.", "r²SCAN+rVV10": {"a_b_c_A": [5.678, 4.913, 5.196], "volume_per_cation_site_A3": 36.23, "by_element": {"Sc": {"coordination": 5.4, "bond_A": 2.08, "bader_charge_e": 2.12}, "Hf": {"coordination": 5.7, "bond_A": 2.077, "bader_charge_e": 2.69}, "O": {"coordination": 2.9, "bond_A": 2.078, "bader_charge_e": -1.37}}}, "r²SCAN": {"a_b_c_A": [5.722, 4.908, 5.219]}, "PBEsol": {"a_b_c_A": [5.685, 4.913, 5.194]}, "gap_eV": {"r²SCAN+rVV10": 1.76, "r²SCAN": 1.78, "PBEsol": 1.53, "HSE06": 2.27}, "last_filled_and_first_empty_levels'_shifts_from_the_polar_phase_eV": {"HSE06": [-0.12, -0.25]}, "lowest_sites_found": [{"what": "anion vacancy", "bonded_sites": ["Hf", "Hf", "Hf"], "nearest_dopant_A": 4.0, "nearest_vacancy_A": 4.0}, {"what": "anion vacancy", "bonded_sites": ["Hf", "Hf", "Sc"], "nearest_dopant_A": 2.0, "nearest_vacancy_A": 4.0}]}}, "r²SCAN+rVV10_structure_of_the_polar_phase": {"cell_A": [[10.441, 0.0, 0.0], [0.0, 10.027, 0.0], [0.0, 0.0, 10.097]], "fractional_positions": {"Sc": "0.0157 0.0055 0.0021; 0.2242 0.5281 0.2594", "Hf": "0.0164 0.0095 0.4977; 0.9857 0.2430 0.2458; 0.9829 0.2397 0.7500; 0.0190 0.5084 0.0021; 0.0167 0.5089 0.5012; 0.9822 0.7438 0.2480; 0.9830 0.7419 0.7524; 0.2328 0.0113 0.2495; 0.2308 0.0051 0.7475; 0.2596 0.2315 0.9839; 0.2647 0.2423 0.5006; 0.2335 0.5087 0.7494; 0.2645 0.7417 0.9991; 0.2663 0.7427 0.5015; 0.5159 0.0090 0.0036; 0.5154 0.0060 0.5000; 0.5042 0.2319 0.2658; 0.4843 0.2407 0.7493; 0.5136 0.5075 0.9989; 0.5138 0.5112 0.4978; 0.4814 0.7395 0.2481; 0.4843 0.7414 0.7510; 0.7376 0.0069 0.2503; 0.7337 0.0091 0.7502; 0.7694 0.2402 0.9993; 0.7694 0.2428 0.5008; 0.7319 0.5097 0.2470; 0.7332 0.5090 0.7502; 0.7672 0.7411 0.9975; 0.7664 0.7421 0.5000", "O": "0.1392 0.1498 0.1242; 0.1179 0.1478 0.3736; 0.1313 0.1448 0.6229; 0.1190 0.1448 0.8699; 0.0826 0.4061 0.1772; 0.1838 0.4123 0.4345; 0.0651 0.4107 0.6820; 0.1861 0.4094 0.9310; 0.1268 0.6541 0.1247; 0.1149 0.6506 0.3774; 0.1335 0.6451 0.6261; 0.1170 0.6419 0.8750; 0.0660 0.9153 0.1899; 0.1873 0.9150 0.4329; 0.0653 0.9089 0.6764; 0.1837 0.9080 0.9265; 0.3845 0.1345 0.1273; 0.3731 0.1055 0.3741; 0.3826 0.1056 0.6246; 0.3677 0.0987 0.8737; 0.4291 0.3415 0.4222; 0.3155 0.3376 0.6816; 0.4286 0.3391 0.9304; 0.3784 0.6011 0.1255; 0.3676 0.6087 0.3768; 0.3830 0.6037 0.6255; 0.3667 0.6061 0.8744; 0.3187 0.8456 0.1766; 0.4348 0.8382 0.4305; 0.3173 0.8380 0.6811; 0.4360 0.8390 0.9332; 0.6394 0.1450 0.1318; 0.6329 0.1450 0.6196; 0.6149 0.1453 0.8768; 0.5583 0.4073 0.1783; 0.6755 0.4001 0.4199; 0.5656 0.4086 0.6762; 0.6817 0.4088 0.9291; 0.6299 0.6445 0.1240; 0.6172 0.6448 0.3744; 0.6322 0.6438 0.6233; 0.6176 0.6447 0.8741; 0.5636 0.9138 0.1839; 0.6848 0.9157 0.4328; 0.5658 0.9109 0.6829; 0.6822 0.9128 0.9336; 0.8851 0.1071 0.1250; 0.8643 0.1087 0.3742; 0.8831 0.1039 0.6237; 0.8642 0.1083 0.8718; 0.8201 0.3440 0.1779; 0.9339 0.3417 0.4283; 0.8163 0.3406 0.6788; 0.9354 0.3396 0.9309; 0.8815 0.6031 0.1245; 0.8647 0.6042 0.3745; 0.8822 0.6064 0.6247; 0.8670 0.6022 0.8745; 0.8135 0.8365 0.1803; 0.9319 0.8411 0.4303; 0.8144 0.8389 0.6820; 0.9319 0.8371 0.9303"}}, "notes_on_the_results": {"doubts": ["The cell that is listed as tetragonal is so only on average. It has distorted with the cell's own period, and only 40% of the Hf and Zr that could have eight bonds keep them. An undistorted tetragonal phase would lie higher.", "In LDA, the Pbcn phase relaxed to a structure nearer to the polar phase. It ended 0.07 Å rms from the pure polar phase, with 0 atoms over 0.7 Å from its sites, and 5% of the way to the antipolar phase."]}, "run_times": ["one phase's search with PET-MAD, and its r²SCAN+rVV10 relaxations in our DFT code, 5 runs (95 atoms): 493 to 1,087 s each on 4 vCPUs (AMD EPYC).", "one phase's search with PET-MAD, and its r²SCAN+rVV10 relaxations in our DFT code, 5 runs (95 atoms): 920 to 1,996 s each on 8 vCPUs (AMD EPYC).", "r²SCAN+rVV10 single points in our DFT code with a vacancy on each distinct site, and relaxations with steps from PET-MAD, 5 runs (94 atoms): 1,952 to 3,609 s each on 8 vCPUs (AMD EPYC).", "tighter r²SCAN+rVV10 relaxations of the phases in our DFT code, 5 runs (94 atoms): 83 to 240 s each on 8 vCPUs (Intel Xeon).", "r²SCAN+rVV10 single points in our DFT code, with a search for lower electronic states and Bader charges (94 atoms): 4,212 s on 16 vCPUs (Intel Xeon).", "the phases, bands and saddle relaxed again in r²SCAN, in our DFT code, with steps from PET-MAD (94 atoms): 2,831 s on 8 vCPUs (AMD EPYC).", "tighter r²SCAN relaxations of the phases in our DFT code (94 atoms): 242 s on 8 vCPUs (AMD EPYC).", "r²SCAN single points in our DFT code, with a search for lower electronic states (94 atoms): 335 s on 16 vCPUs (AMD EPYC).", "the phases, bands and saddle relaxed again in PBEsol, in our DFT code, with steps from PET-MAD (94 atoms): 3,954 s on 8 vCPUs (AMD EPYC).", "tighter PBEsol relaxations of the phases in our DFT code (94 atoms): 195 s on 8 vCPUs (AMD EPYC).", "PBEsol single points in our DFT code, with a search for lower electronic states (94 atoms): 317 s on 16 vCPUs (Intel Xeon).", "the phases, bands and saddle relaxed again in LDA, in our DFT code, with steps from PET-MAD (94 atoms): 2,620 s on 8 vCPUs (AMD EPYC).", "tighter LDA relaxations of the phases in our DFT code (94 atoms): 363 s on 8 vCPUs (Intel Xeon).", "LDA single points in our DFT code, with a search for lower electronic states (94 atoms): 106 s on 16 vCPUs (AMD EPYC).", "HSE06 single points in our DFT code, with a search for lower electronic states (94 atoms): 4,812 s on 16 vCPUs (AMD EPYC).", "r²SCAN+rVV10 single points in our DFT code, with a search for lower electronic states (94 atoms): 291 s on 8 vCPUs (Intel Xeon).", "HSE06 single points in our DFT code, with a search for lower electronic states (94 atoms): 145 s on one H100."]}